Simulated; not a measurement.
{"formula": "K2PO3F", "space_group": "Pnma", "property": "surface energy and band edges", "of": {"face": "(0 0 1)", "termination": "O (out of OF), with F (out of OF) at 1.05 Å, K at 1.22 Å, P at 1.37 Å, 2 O at 2.16 Å, K at 2.70 Å, K at 3.31 Å, 2 O at 3.85 Å, P at 4.63 Å, K at 4.78 Å, OF at 5.00 Å, OF at 6.04 Å and K at 6.26 Å beneath it as cut"}, "method": {"name": "r²SCAN on a slab, with HSE06 for the band edges that are marked so", "program": "dft", "known_error": "In our tests on ten faces, ionisation energies were on average 0.4 eV off in HSE06 and 0.8 in r²SCAN, and up to 1.1 and 1.7 too low (MgO), and seven faces' affinities 0.3 and 0.4 eV off on average, and up to 0.9 and 1.2; the surface energy is untested."}, "notes": ["The band edges are the crystal's own, and leave out the face's states in the gap.", "The cut isn't flat, but goes round some atoms.", "The cut breaks 26.8 K–O (2.75 to 2.99 Å) and 4.5 K–F (2.77 Å) bonds per nm², for the two new faces together.", "The slab is bare and stoichiometric. A learned potential (PET-OMat) chose its cut and starting positions, from which r²SCAN relaxed it, with its middle held. A reconstruction may have been missed.", "The remaining notes are on the crystal's structure and ground state.", "The gap in r²SCAN is typically 20 to 30% too narrow, by our tests."], "caution": "Some of these results are doubtful; see the notes after them.", "structure": {"cell": {"a": 7.554, "b": 5.935, "c": 10.075}, "sites": [["K", "4c", 0.0121, 0.25, 0.2196], ["K", "4c", 0.1724, 0.25, 0.5734], ["P", "4c", 0.2366, 0.25, 0.9118], ["O", "4c", 0.3205, 0.25, 0.048], ["O", "8d", 0.2381, 0.5356, 0.334], ["F", "4c", 0.0232, 0.25, 0.9443]], "relaxed_in": "r²SCAN", "starting_structure": "a calculated one from the Materials Project", "slab": {"atoms": 84, "thickness_A": 30.2, "surface_cell": {"a": 5.94, "b": 7.55, "gamma": 90.0}}}, "values": {"surface_energy_J_per_m2": 0.44, "ionisation_energy_eV": 6.34, "electron_affinity_eV": 1.0, "ionisation_energy_hse06_eV": 7.2, "electron_affinity_hse06_eV": 0.79, "gap_at_face_eV": 4.5, "filled_surface_states_above_valence_top_eV": 0.61, "empty_surface_states_below_conduction_bottom_eV": 0.23, "tensile_surface_stress_averaged_over_directions_N_per_m": -0.4, "outer_atoms_move_out_from_slab_middle_A": {"O": -1.14}}, "ground_state": {"method": "r²SCAN", "program": "dft", "energy_above_hull_meV_per_atom": 0, "magnetic_order": "none"}, "notes_on_the_results": {"notes": ["Relaxing moves O atoms by up to 1.6 Å, so the values are of a face that has rearranged, and may no longer end as it was cut.", "The lowest of the face's empty states lies only 1.24 eV under the vacuum level, and so may reach well outside the face.", "Another cut of this face gives 0.4 J/m²."]}, "run_times": {"this_property": ["The learned potential PET-OMat, first guess at the structure, which DFT may not use (28 atoms): 10 s on 4 vCPUs (AMD EPYC).", "The learned potential PET-OMat, screening and relaxations of candidate slabs, 4 runs (at most 128 atoms): from 2.9 min (1 face) to 16 min (13 faces) on 16 vCPUs, summing to 30 min.", "r²SCAN relaxation in a fixed cell, 10 runs (cell with vacuum): from 24 s (56 atoms, 6 k-points, 7 steps) to 70 s (84 atoms, 9 k-points, 6 steps) on 16 vCPUs, summing to 7.3 min.", "r²SCAN single point, 12 runs (cell with vacuum): from 19 s (56 atoms, 6 k-points) to 52 s (84 atoms, 8 k-points) on 16 vCPUs, summing to 6.5 min.", "r²SCAN single point, 6 runs: from 27 s (28 atoms, 36 k-points) to 57 s (56 atoms, 6 k-points, cell with vacuum) on 4 vCPUs (Intel Xeon), summing to 3.8 min.", "r²SCAN single point with band energies, 5 runs (84 atoms, cell with vacuum): from 59 s (8 k-points, bands at 18 k-points) to 2.4 min (12 k-points, bands at 22 k-points) on 16 vCPUs (Intel Xeon), summing to 8.2 min.", "r²SCAN single point with band energies (28 atoms, 18 k-points, bands at 1 k-point): 16 s on 4 vCPUs (Intel Xeon).", "HSE06 single point, 6 runs: from 20 s (28 atoms, 18 k-points) to 2.5 min (56 atoms, 6 k-points, cell with vacuum) on 16 vCPUs (Intel Xeon), summing to 7.8 min.", "Together these used 16 vCPU-hours.", "These runs were for 5 cuts of its faces together."]}}